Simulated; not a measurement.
{"formula": "SbSiTe3", "space_group": "R-3", "property": "point defect", "of": {"defect": "Se on Te's site"}, "method": {"name": "HSE06 supercell at one k-point, with the atoms held where r²SCAN+rVV10 left them after a search in PBEsol, and corrected for its size", "program": "VASP 6.6.1, with our DFT code for the band gap and the permittivities, and pydefect 0.10.1 for the correction", "known_error": "This sort of defect wasn't checked systematically, but donors' levels deeper than 0.1 eV were 0.3 eV from measured ones on average, and anion vacancies' 0.5 eV."}, "notes": ["Charges from +2 to −2 were calculated, in a supercell of 50 atoms whose images lie 11.0 Å apart. There, at one mean-value k-point, away from Γ, VASP relaxed 13 defect structures with PBEsol, and then, with r²SCAN+rVV10, the best at each charge that the defect held. A relaxation stops, often at its first step in the second functional, once it is predicted to gain under 4 meV more in the first or 8 meV in the second, and that gain is counted. One that runs out of steps may have up to 50 meV left. The size correction (after Kumagai and Oba) uses a static permittivity of 11 to 45 by axis.", "An electron that might trap itself beside it wasn't sought. Only the nearest neighbours are listed, so longer bonds may be left out.", "The remaining notes are on the crystal's structure and ground state.", "Without spin–orbit coupling, a narrow gap in r²SCAN+rVV10 of a compound of Sb, Te, Hg or Tl can be too wide as well as too narrow.", "With spin–orbit coupling a gap in r²SCAN+rVV10 is usually too narrow, so it needn't be nearer the real one than the gap without."], "structure": {"cell": {"a": 7.204, "c": 21.642}, "sites": [["Sb", "6c", 0, 0, 0.1666], ["Si", "6c", 0, 0, 0.4468], ["Te", "18f", -0.0001, 0.3321, 0.5904]], "relaxed_in": "r²SCAN+rVV10", "starting_structure": "a calculated one from the Open Quantum Materials Database"}, "values": {"host_band_gap_eV": 0.92, "stable_charges": [0], "transition_levels": []}, "ground_state": {"method": "r²SCAN+rVV10", "program": "our DFT code", "energy_above_hull_meV_per_atom": 0, "magnetic_order": "none"}, "notes_on_the_results": {"notes": ["VASP then ran HSE06 on two of the defect's structures and on the perfect cell, with the atoms held. Those are the states that were stable in r²SCAN or might become so, and the hybrid hasn't tested any other charge. The valence-band top is the perfect cell's highest level, moved by r²SCAN's step from its k-point to the true top, and the gap of 0.9 eV is HSE06's by our DFT code. These values leave out spin–orbit coupling, which narrows the ground state's gap by 0.22 eV.", "The defect is neutral at every Fermi level, with no level found in the gap. No positive state was found to be stable in the gap. No negative state was found to be stable in the gap (though the crossing (0/−2) lies only 0.16 eV inside the conduction band).", "Counting from the valence-band top, the study from r²SCAN+rVV10's energies, in the same gap, has no level in the gap.", "At a charge of 0, it has 1 Si at 2.29 Å, where Te had 1 Si at 2.52 Å."]}, "run_times": {"this_property": ["Our DFT code, r²SCAN single point, 2 runs (10 atoms): 11 s (32 k-points) and 14 s (5×5×5 k-mesh) on 4 vCPUs (Intel Xeon).", "Our DFT code, r²SCAN single point with band energies, 5 runs (10 atoms): from 12 s (4×4×4 k-mesh, bands at 4 k-points) to 41 s (81 k-points, bands at 90 k-points) on 4 vCPUs (Intel Xeon), summing to 1.7 min.", "Our DFT code, HSE06 single point with band energies (10 atoms, 4×4×4 k-mesh, bands at 2 k-points): 79 s on 16 vCPUs (AMD EPYC).", "Our DFT code, r²SCAN DFPT Γ-point phonons, permittivity and Born charges with their ground state (10 atoms, 5×5×5 k-mesh, further k-points of its own for the field's response): 8.8 min on 4 vCPUs (Intel Xeon 6975P-C).", "pydefect, finite-size charge corrections, 14 runs: 2 to 3 s each on 4 vCPUs (AMD EPYC), summing to 34 s.", "Its runs, timed or not, include those on the perfect crystal, and the semilocal search for the defect's structures."]}}